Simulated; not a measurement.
{"formula": "AsSe2", "space_group": "C2/m", "property": "infrared spectrum", "method": {"name": "r²SCAN+rVV10, from the harmonic vibrations at Γ and the Born charges, with the response to a field in r²SCAN", "program": "dft", "known_error": "In our tests of r²SCAN on 200 measured infrared and Raman lines of 41 crystals, half of the frequencies were within 1.6% and nine in ten within 7%, soft ones worst, but no intensity was compared with a measurement."}, "notes": ["By symmetry, the optical modes are 6Ag + 3Bg, seen in Raman spectra alone; and 2Au + 4Bu, seen in infrared spectra alone.", "Only a few kinds of bond are examined in naming a mode's motion, so it may also stretch others.", "The lines are at their harmonic, transverse frequencies, and a negative one is imaginary. Stability away from Γ wasn't calculated. Intensities are areas, averaged over directions and for a mole of the formula as it's written. A relative one has the largest as 100, and is null where symmetry forbids the line. Brackets give the direction of the field that is absorbed. Only the main shares of the kinetic energy are given."], "caution": "Some of these results are doubtful; see the notes after them.", "structure": {"cell": {"a": 14.973, "b": 3.851, "c": 5.711, "beta": 111.29}, "sites": [["As", "4i", 0.1567, 0, 0.0564], ["Se", "4i", 0.2096, 0, 0.7109], ["Se", "4i", 0.4726, 0, 0.1706]], "relaxed_in": "r²SCAN+rVV10", "starting_structure": "a calculated one from the Alexandria database"}, "values": {"infrared_active_lines": 6, "strongest_line_cm-1": null, "as_calculated_for_the_unstable_structure": {"strongest_line_cm-1": null, "its_intensity_km_per_mol": null, "total_intensity_km_per_mol": 1599, "highest_polar_longitudinal_frequency_cm-1": 287, "lines": [{"frequency_cm-1": -78, "symmetry": "Au (∥ b)", "relative_intensity": 100, "raman_active": false, "kinetic_energy": "As 67%, Se 33%", "motion": "stretches As–Se"}, {"frequency_cm-1": -16, "symmetry": "Bg", "relative_intensity": null, "raman_active": true, "kinetic_energy": "As 71%, Se 29%", "motion": "stretches As–Se"}, {"frequency_cm-1": 64, "symmetry": "Ag", "relative_intensity": null, "raman_active": true, "kinetic_energy": "Se 68%, As 32%"}, {"frequency_cm-1": 74, "symmetry": "Bg", "relative_intensity": null, "raman_active": true, "kinetic_energy": "Se 73%, As 27%"}, {"frequency_cm-1": 90, "symmetry": "Bu (⊥ b)", "relative_intensity": 0, "raman_active": false, "kinetic_energy": "Se 86%"}, {"frequency_cm-1": 116, "symmetry": "Au (∥ b)", "relative_intensity": 0, "raman_active": false, "kinetic_energy": "Se 100%"}, {"frequency_cm-1": 119, "symmetry": "Ag", "relative_intensity": null, "raman_active": true, "kinetic_energy": "Se 61%, As 39%"}, {"frequency_cm-1": 139, "symmetry": "Bu (⊥ b)", "relative_intensity": 2, "raman_active": false, "kinetic_energy": "Se 96%"}, {"frequency_cm-1": 148, "symmetry": "Bg", "relative_intensity": null, "raman_active": true, "kinetic_energy": "Se 98%"}, {"frequency_cm-1": 164, "symmetry": "Ag", "relative_intensity": null, "raman_active": true, "kinetic_energy": "Se 96%"}, {"frequency_cm-1": 166, "symmetry": "Bu (⊥ b)", "relative_intensity": 32, "raman_active": false, "kinetic_energy": "As 63%, Se 37%", "motion": "stretches As–Se"}, {"frequency_cm-1": 197, "symmetry": "Ag", "relative_intensity": null, "raman_active": true, "kinetic_energy": "As 75%, Se 25%", "motion": "stretches As–Se"}, {"frequency_cm-1": 263, "symmetry": "Ag", "relative_intensity": null, "raman_active": true, "kinetic_energy": "Se 56%, As 44%", "motion": "stretches As–Se"}, {"frequency_cm-1": 265, "symmetry": "Ag", "relative_intensity": null, "raman_active": true, "kinetic_energy": "Se 94%", "motion": "stretches Se–Se"}, {"frequency_cm-1": 281, "symmetry": "Bu (⊥ b)", "relative_intensity": 4, "raman_active": false, "kinetic_energy": "As 55%, Se 45%", "motion": "stretches As–Se"}]}}, "ground_state": {"method": "r²SCAN+rVV10", "program": "dft", "energy_above_hull_meV_per_atom": 41, "magnetic_order": "none"}, "notes_on_the_results": {"notes": ["The mode at 78i cm⁻¹ would give the strongest line if its frequency were real. No line or strength counts as a value, since the structure is unstable.", "The Born charges, as means over directions and each element's atoms, are 4.46 for As and −2.23 for Se. A line's dipole needn't follow from the mean Born charges, since their principal values run from 1.13 to 7.76 for As and from −4.31 to 0.08 for Se.", "An imaginary frequency means that in r²SCAN+rVV10 the crystal would distort along that vibration. Moving the atoms along the vibration at 78i cm⁻¹ would lower the space group to C2.", "The remaining notes are on the crystal's structure and ground state.", "Another structure of this formula, one from Alexandria in space group C2, lies 26 meV per atom below the crystal.", "At its size, the gap in r²SCAN+rVV10 is typically 20 to 40% too narrow, by our tests, and can be under half the real one."]}, "run_times": {"this_property": ["r²SCAN+rVV10 finite-difference Γ-point phonons with their ground state (6 atoms, 196 k-points): 60 s on 16 vCPUs (AMD EPYC).", "r²SCAN DFPT permittivity and Born charges with their ground state (6 atoms, 196 k-points, 1,176-point k-mesh for the density and further k-points of its own for the field's response): 83 s on 16 vCPUs (AMD EPYC).", "Together these used 38 vCPU-minutes."]}}